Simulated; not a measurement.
{"material": "Bi₂Te₃ on SnS", "family": "stacked monolayers of unlike semiconductors", "design": {"first": "SnS", "second": "Bi2Te3"}, "what": "The band offsets of one monolayer on another. The barrier for an electron is the second sheet's conduction edge less the first's, and for a hole the first's valence edge less the second's. Where a sheet's two faces are of different elements, the one named last faces the other sheet. A polar sheet's free structure may be given either way up. No sheet's stability was tested. Structures are Cartesian, in Å.", "method": "The programs are VASP 6.6.1 (our patched build r9) and our DFT code, both without spin polarisation. Each free sheet is relaxed in r²SCAN+rVV10 in VASP, within its structure type, after a rough relaxation in PBEsol. Its band edges against the vacuum are from HSE06 in VASP, plus a shift by spin–orbit coupling. Its r²SCAN edges, which are given for comparison, are also VASP's, without the coupling. For SnS, the spin–orbit shift is from r²SCAN in VASP. For Bi₂Te₃, the spin–orbit shift is the difference between HSE06's bands with and without the coupling, in our DFT code. That sheet's bands are then interpolated onto a finer k-mesh, with the help of r²SCAN's bands with the coupling, also from our DFT code. A slightly strained common cell gives the spacing, the binding and the dipole that joining makes, which is added to the offsets. The stack is relaxed in r²SCAN+rVV10 in VASP, with no dipole correction, and then in our DFT code, with a dipole correction, to forces of 0.03 eV/Å. Its binding and dipole are from single points in r²SCAN+rVV10 in our DFT code, with a dipole correction and without spin–orbit coupling. The common cell stands for a twisted or incommensurate stack, on which the spacing and binding depend. The sheets' mixing of states and screening of each other are left out, as are excitons, and an alloy is one ordered cell. The check against measurements used only VASP, with spin–orbit shifts from r²SCAN, so the steps in our DFT code are untested against measurement.", "check_against_measurements": {"summary": "No barrier for electrons was scored against a measurement in this family. Five between dichalcogenides of Mo, W or Pt were missed by 0.07 eV on average (Baranowski 2017, Li 2021, Catanzaro 2023, Zhao 2024, Zhang 2025). The one that was found for another sheet, from MoS₂ into BN, is converted from two measurements for holes that disagree (Xing 2020, Huberich 2026), and the calculation is 1.3 eV under their mean. The barrier for holes failed its check, mostly through doubtful measurements that it missed by up to 2.8 eV, as from WSe₂ into SnS₂ (Zribi 2019). It was 0.4 to 0.5 eV too small into BN from three dichalcogenides (Ulstrup 2019, Sushko 2020, Magorrian 2022), and 0.4 too large from MoSe₂ into PbI₂ (Xiao 2020). From WS₂ into GaS it is 0.97 eV, against 0.58 for stoichiometric GaS and 0.92 for a sulphur-poor film (Lu 2021). The least change below is a guess from those misses. No binding energy was checked.", "properties": {"barrier for electrons": {"bar": "unchecked", "least_change_taken_as_resolved": "0.6 eV"}}, "failed": {"barrier for holes": "an error in a change of 1.12 eV, against a bar of 0.35 and 1.07 for predicting no change, mostly through three doubtful measurements among nine"}}, "caution": "Some of these results are doubtful; see the notes after them.", "first": {"name": "SnS", "formula": "SnS", "structure_type": "puckered, like black phosphorus", "edges_against_the_facing_vacuum_eV": {"r2SCAN": {"valence": -4.925, "conduction": -3.03}, "HSE06": {"valence": -5.128, "conduction": -2.912}, "HSE06_with_spin_orbit_shift": {"valence": -5.123, "conduction": -2.997}}, "edges_in_this_cell's_zone": ["0.56 Å⁻¹ from Γ", "0.66 Å⁻¹ from Γ"], "gap_eV": 2.126, "least_direct_gap_eV": 2.324, "vacuum_rise_from_far_to_facing_side_eV": -0.0, "before_relaxing": {"symbols": ["Sn", "S", "Sn", "S"], "cell": [[4.026, 0.0, 0.0], [0.0, 4.4408, 0.0], [0.0, 0.0, 16.5864]], "positions": [[0.0, 0.177632, 9.5864], [2.013, 2.042768, 9.5864], [2.013, 2.398032, 7.0], [0.0, -0.177632, 7.0]]}, "relaxed": {"symbols": ["Sn", "S", "Sn", "S"], "cell": [[3.966142, 0.0, 0.0], [0.0, 4.347258, 0.0], [0.0, 0.0, 16.953471]], "positions": [[0.0, 0.215361, 9.953471], [1.983071, 1.958268, 9.53263], [1.983071, 2.38899, 7.0], [0.0, 4.131897, 7.420841]]}}, "second": {"name": "Bi2Te3", "formula": "Bi2Te3", "structure_type": "five planes, like Bi₂Te₃", "edges_against_the_facing_vacuum_eV": {"r2SCAN": {"valence": -5.629, "conduction": -4.309}, "HSE06": {"valence": -5.79, "conduction": -4.307}, "HSE06_with_spin_orbit_shift": {"valence": -5.586, "conduction": -5.146}}, "edges_in_this_cell's_zone": ["0.28 Å⁻¹ from Γ", "Γ"], "gap_eV": 0.439, "least_direct_gap_eV": 0.609, "vacuum_rise_from_far_to_facing_side_eV": -0.0, "before_relaxing": {"symbols": ["Te", "Bi", "Te", "Bi", "Te"], "cell": [[4.5, 0.0, 0.0], [-2.25, 3.897114, 0.0], [0.0, 0.0, 20.0]], "positions": [[0.0, 0.0, 7.0], [0.0, 2.598076, 8.5], [2.25, 1.299038, 10.0], [0.0, 0.0, 11.5], [0.0, 2.598076, 13.0]]}, "relaxed": {"symbols": ["Te", "Bi", "Te", "Bi", "Te"], "cell": [[4.37051, 0.0, 0.0], [-2.185255, 3.784972, 0.0], [0.0, 0.0, 21.554565]], "positions": [[0.0, 0.0, 7.0], [-0.0, 2.523315, 8.7212], [2.185255, 1.261657, 10.777283], [-0.0, 0.0, 12.833365], [0.0, 2.523315, 14.554565]]}}, "alignment": "type II or III, which this method doesn't settle. In the free sheets the conduction edge of Bi₂Te₃ is 0.02 eV below the valence edge of SnS, and with the dipole it is 0.09 eV above", "barriers_from_first_into_second_eV": {"electron": -2.036, "hole": 0.35}, "stack": {"principal_strains": [[-0.0014, -0.0188], [0.0199, 0.0014]], "spacing_A": 3.278, "rigid_binding_meV_per_A2": 18.07, "rise_of_second_sheet_by_the_dipole_eV": 0.113, "before_relaxing": {"symbols": ["Sn", "S", "Sn", "S", "Sn", "S", "Sn", "S", "Sn", "S", "Sn", "S", "Sn", "S", "Sn", "S", "Sn", "S", "Sn", "S", "Sn", "S", "Sn", "S", "Sn", "S", "Sn", "S", "Sn", "S", "Sn", "S", "Sn", "S", "Sn", "S", "Sn", "S", "Sn", "S", "Sn", "S", "Sn", "S", "Sn", "S", "Sn", "S", "Te", "Bi", "Te", "Bi", "Te", "Te", "Bi", "Te", "Bi", "Te", "Te", "Bi", "Te", "Bi", "Te", "Te", "Bi", "Te", "Bi", "Te", "Te", "Bi", "Te", "Bi", "Te", "Te", "Bi", "Te", "Bi", "Te", "Te", "Bi", "Te", "Bi", "Te", "Te", "Bi", "Te", "Bi", "Te", "Te", "Bi", "Te", "Bi", "Te", "Te", "Bi", "Te", "Bi", "Te", "Te", "Bi", "Te", "Bi", "Te", "Te", "Bi", "Te", "Bi", "Te"], "cell": [[11.732051, 0.0, 0.0], [3.639329, 17.280638, 0.0], [0.0, 0.0, 28.477036]], "positions": [[11.531896, 12.74646, 9.953471], [9.603752, 11.014418, 9.53263], [9.610473, 10.58638, 7.0], [11.593013, 8.854338, 7.420841], [11.599734, 8.426301, 9.953471], [9.67159, 6.694258, 9.53263], [9.678312, 6.266221, 7.0], [11.660852, 4.534178, 7.420841], [11.667573, 4.106141, 9.953471], [9.739429, 2.374098, 9.53263], [9.74615, 1.946061, 7.0], [11.72869, 0.214019, 7.420841], [7.621212, 12.74646, 9.953471], [5.693068, 11.014418, 9.53263], [5.699789, 10.58638, 7.0], [7.682329, 8.854338, 7.420841], [7.689051, 8.426301, 9.953471], [5.760907, 6.694258, 9.53263], [5.767628, 6.266221, 7.0], [7.750168, 4.534178, 7.420841], [7.756889, 4.106141, 9.953471], [5.828745, 2.374098, 9.53263], [5.835467, 1.946061, 7.0], [7.818007, 0.214019, 7.420841], [11.464057, 17.06662, 9.953471], [9.535913, 15.334577, 9.53263], [9.542634, 14.90654, 7.0], [11.525174, 13.174497, 7.420841], [3.710528, 12.74646, 9.953471], [13.514435, 11.014418, 9.53263], [13.521157, 10.58638, 7.0], [3.771646, 8.854338, 7.420841], [3.778367, 8.426301, 9.953471], [1.850223, 6.694258, 9.53263], [1.856944, 6.266221, 7.0], [3.839484, 4.534178, 7.420841], [3.846206, 4.106141, 9.953471], [1.918062, 2.374098, 9.53263], [1.924783, 1.946061, 7.0], [3.907323, 0.214019, 7.420841], [7.553373, 17.06662, 9.953471], [5.625229, 15.334577, 9.53263], [5.631951, 14.90654, 7.0], [7.614491, 13.174497, 7.420841], [3.64269, 17.06662, 9.953471], [13.446597, 15.334577, 9.53263], [13.453318, 14.90654, 7.0], [3.703807, 13.174497, 7.420841], [11.467419, 16.010585, 21.477036], [12.265518, 13.610496, 19.755836], [9.759488, 14.090515, 17.699753], [11.467419, 16.010585, 15.643671], [12.265518, 13.610496, 13.922471], [7.253458, 14.570532, 21.477036], [8.051557, 12.170443, 19.755836], [5.545527, 12.650461, 17.699753], [7.253458, 14.570532, 15.643671], [8.051557, 12.170443, 13.922471], [10.557587, 11.690426, 21.477036], [11.355686, 9.290337, 19.755836], [8.849655, 9.770355, 17.699753], [10.557587, 11.690426, 15.643671], [11.355686, 9.290337, 13.922471], [3.039497, 13.130479, 21.477036], [3.837596, 10.73039, 19.755836], [13.063616, 11.210408, 17.699753], [3.039497, 13.130479, 15.643671], [3.837596, 10.73039, 13.922471], [6.343625, 10.250372, 21.477036], [7.141724, 7.850283, 19.755836], [4.635694, 8.330302, 17.699753], [6.343625, 10.250372, 15.643671], [7.141724, 7.850283, 13.922471], [9.647754, 7.370266, 21.477036], [10.445853, 4.970177, 19.755836], [7.939823, 5.450195, 17.699753], [9.647754, 7.370266, 15.643671], [10.445853, 4.970177, 13.922471], [2.129664, 8.810319, 21.477036], [2.927763, 6.41023, 19.755836], [12.153784, 6.890249, 17.699753], [2.129664, 8.810319, 15.643671], [2.927763, 6.41023, 13.922471], [5.433793, 5.930213, 21.477036], [6.231892, 3.530124, 19.755836], [3.725862, 4.010142, 17.699753], [5.433793, 5.930213, 15.643671], [6.231892, 3.530124, 13.922471], [8.737922, 3.050106, 21.477036], [9.536021, 0.650017, 19.755836], [7.029991, 1.130036, 17.699753], [8.737922, 3.050106, 15.643671], [9.536021, 0.650017, 13.922471], [1.219832, 4.49016, 21.477036], [2.017931, 2.090071, 19.755836], [11.243952, 2.570089, 17.699753], [1.219832, 4.49016, 15.643671], [2.017931, 2.090071, 13.922471], [4.523961, 1.610053, 21.477036], [8.961389, 16.490603, 19.755836], [6.455359, 16.970621, 17.699753], [4.523961, 1.610053, 15.643671], [8.961389, 16.490603, 13.922471], [0.31, 0.17, 21.477036], [4.747428, 15.050549, 19.755836], [13.973449, 15.530568, 17.699753], [0.31, 0.17, 15.643671], [4.747428, 15.050549, 13.922471]]}, "relaxed": {"symbols": ["Sn", "S", "Sn", "S", "Sn", "S", "Sn", "S", "Sn", "S", "Sn", "S", "Sn", "S", "Sn", "S", "Sn", "S", "Sn", "S", "Sn", "S", "Sn", "S", "Sn", "S", "Sn", "S", "Sn", "S", "Sn", "S", "Sn", "S", "Sn", "S", "Sn", "S", "Sn", "S", "Sn", "S", "Sn", "S", "Sn", "S", "Sn", "S", "Te", "Bi", "Te", "Bi", "Te", "Te", "Bi", "Te", "Bi", "Te", "Te", "Bi", "Te", "Bi", "Te", "Te", "Bi", "Te", "Bi", "Te", "Te", "Bi", "Te", "Bi", "Te", "Te", "Bi", "Te", "Bi", "Te", "Te", "Bi", "Te", "Bi", "Te", "Te", "Bi", "Te", "Bi", "Te", "Te", "Bi", "Te", "Bi", "Te", "Te", "Bi", "Te", "Bi", "Te", "Te", "Bi", "Te", "Bi", "Te", "Te", "Bi", "Te", "Bi", "Te"], "cell": [[11.732051, 0.0, 0.0], [3.639329, 17.280638, 0.0], [0.0, 0.0, 27.901082]], "positions": [[11.500131, 12.768306, 9.9931], [9.564106, 10.993032, 9.610703], [9.611591, 10.607428, 7.051753], [11.583002, 8.842914, 7.395852], [11.633265, 8.446993, 9.943], [9.667363, 6.668111, 9.663006], [9.691232, 6.259126, 7.114759], [11.656913, 4.51184, 7.505372], [11.733809, 4.104673, 10.052566], [9.742576, 2.357252, 9.721262], [9.762653, 1.964087, 7.165572], [11.711485, 0.210934, 7.578717], [7.61313, 12.810693, 9.964343], [5.6771, 10.993549, 9.675556], [5.683213, 10.600891, 7.119286], [7.654855, 8.837261, 7.431658], [7.734267, 8.494739, 9.997986], [5.765949, 6.679395, 9.713321], [5.779778, 6.274486, 7.161109], [7.735502, 4.512344, 7.558993], [7.800407, 4.141391, 10.116707], [5.828109, 2.359332, 9.697241], [5.859769, 1.977512, 7.142178], [7.808142, 0.21137, 7.57461], [11.442804, 17.075645, 10.121437], [9.498188, 15.321759, 9.640576], [9.549166, 14.959192, 7.076486], [11.508902, 13.179118, 7.447759], [3.712224, 12.749005, 10.122009], [13.480554, 11.001911, 9.689033], [13.554383, 10.615058, 7.126587], [3.75345, 8.834569, 7.569637], [3.799938, 8.412206, 10.119305], [1.847847, 6.661263, 9.630341], [1.901433, 6.25082, 7.089378], [3.839822, 4.499093, 7.577092], [3.864603, 4.088159, 10.124171], [1.92991, 2.32926, 9.604901], [1.941007, 1.93729, 7.066234], [3.901564, 0.200564, 7.507955], [7.534175, 17.090999, 10.062209], [5.611, 15.309055, 9.623082], [5.613199, 14.929678, 7.070806], [7.588384, 13.179138, 7.401689], [3.663674, 17.065759, 10.130569], [13.418756, 15.320791, 9.730895], [13.470065, 14.951509, 7.161273], [3.678288, 13.178789, 7.568881], [11.479665, 16.053603, 20.817811], [12.282769, 13.633903, 19.124218], [9.764287, 14.112891, 17.101617], [11.499134, 16.000625, 15.064322], [12.302483, 13.588417, 13.371893], [7.2705, 14.608128, 20.830258], [8.066701, 12.198807, 19.131974], [5.575689, 12.645301, 17.088113], [7.266812, 14.545203, 15.035532], [8.081743, 12.102712, 13.368212], [10.581058, 11.720118, 20.817221], [11.364102, 9.314632, 19.111504], [8.844184, 9.782285, 17.086464], [10.579675, 11.679213, 15.09712], [11.327198, 9.294112, 13.363325], [3.054824, 13.157426, 20.819529], [3.850326, 10.754307, 19.12569], [13.085806, 11.213919, 17.098892], [3.066451, 13.116423, 15.055519], [3.832814, 10.71609, 13.329097], [6.360327, 10.280776, 20.818286], [7.13846, 7.872279, 19.121157], [4.621245, 8.321523, 17.070237], [6.33104, 10.223415, 15.051991], [7.1005, 7.781357, 13.362039], [9.648036, 7.402097, 20.799596], [10.438512, 4.988874, 19.100588], [7.923054, 5.446974, 17.066862], [9.621911, 7.354275, 15.068724], [10.399139, 4.958864, 13.331522], [2.135353, 8.835304, 20.802461], [2.921978, 6.426651, 19.104965], [12.14746, 6.889142, 17.056155], [2.123866, 8.787737, 15.020969], [2.912193, 6.385721, 13.30618], [5.423746, 5.967236, 20.80174], [6.219006, 3.542873, 19.113918], [3.691112, 3.985927, 17.066994], [5.392288, 5.894536, 15.048698], [6.201793, 3.4803, 13.338708], [8.727424, 3.095024, 20.800372], [9.537514, 0.667333, 19.114057], [7.0223, 1.136224, 17.082457], [8.721787, 3.036132, 15.041742], [9.554821, 0.614579, 13.338695], [1.207305, 4.520214, 20.795976], [2.014736, 2.106683, 19.108953], [11.239985, 2.575339, 17.060675], [1.197188, 4.459197, 15.004233], [2.011128, 2.041661, 13.305163], [4.514074, 1.654807, 20.814105], [8.966749, 16.510248, 19.125184], [6.463238, 16.950707, 17.084579], [4.509188, 1.575496, 15.030904], [9.002122, 16.44204, 13.341291], [0.307185, 0.201383, 20.813485], [4.762451, 15.075232, 19.128418], [13.997325, 15.539753, 17.103712], [0.320676, 0.146985, 15.034923], [4.752937, 15.012417, 13.327349]]}}, "notes_on_the_results": {"warnings": ["Whatever its alignment is said to be, the junction has next to no gap, by HSE06's or r²SCAN's edges or at the k-points of the strained stack. Electrons can then cross between the sheets, which the stack's coarse k-mesh counts badly, so the dipole, the barriers and the type of alignment are unreliable."]}, "run_times": ["HSE06 bands of a free sheet in our DFT code, on 12×12 k-points (5 atoms): 51 s on 16 vCPUs (AMD EPYC).", "HSE06 bands of a free sheet with spin–orbit coupling in our DFT code, on 12×12 k-points (5 atoms): 3,155 s on 16 vCPUs (Intel Xeon).", "r²SCAN bands of a free sheet with spin–orbit coupling in our DFT code, on 24×24 k-points (5 atoms): 75 s on 16 vCPUs (Intel Xeon).", "relaxation in r²SCAN+rVV10, in our DFT code (108 atoms): 103 s on 16 vCPUs (AMD EPYC).", "single point in r²SCAN+rVV10, in our DFT code, 3 runs (48 to 108 atoms): 21 to 82 s each on 16 vCPUs (AMD EPYC, Intel Xeon)."]}